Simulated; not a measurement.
{"formula": "K6Au2HgO", "space_group": "C2/m", "property": "relaxed structure and formation energy", "method": {"name": "r²SCAN", "program": "dft", "known_error": "On alloys and other crystals with few anions or none in our tests, it missed measured formation enthalpies by 0.05 eV per atom and volumes by 1.5% on average. Its competing phases and elements may have used any of our builds. Put on one zero, their energies agreed within 0.13 meV per atom in nine of ten, but about one magnetic run in fifty ended in another state."}, "notes": ["A learned potential took the relaxation's first steps, and DFT finished it. No distortion of lower symmetry was looked for, except any that an order of spins or orbitals brings, so the crystal may be unstable against one.", "The values with spin–orbit coupling rest on a further run, with no atom moved. All the others leave it out.", "The hull is built from a list of measured and predicted phases of these elements, in the same method. Most of those were relaxed by a learned potential and then loosely by DFT, which in a few left the potential's cell as it was.", "In our tests the cohesive energies of 22 transition metals missed by 0.4 eV per atom on average, and a compound carries its elements' errors in proportion.", "The states at the Fermi level are averaged over about 0.1 eV.", "A label such as K1 counts that element's sites, in the structure's order.", "The formation energy is relative to bcc K, fcc Au, solid Hg and O₂ molecules.", "Our list of phases has no other structure of this formula, so none was compared."], "values": {"formation_energy_eV_per_atom": -0.515, "energy_above_hull_meV_per_atom": 36, "cohesive_energy_eV_per_atom": 2.04, "band_gap_eV": 0.0, "states_at_fermi_level_per_eV_per_atom": 0.31, "unenhanced_sommerfeld_coefficient_mJ_per_K2_per_mol_of_atoms": 0.73, "density_g_per_cm3": 4.13, "volume_Å3_per_atom": 33.98, "magnetic_order": "none", "formation_energy_with_spin_orbit_eV_per_atom": -0.506, "band_gap_with_spin_orbit_eV": 0.0, "states_at_fermi_level_with_spin_orbit_per_eV_per_atom": 0.28, "dimensions_of_bonding": 3, "is_polar": false, "nearest_neighbours_Å": {"K–O": 2.52, "Au–Hg": 2.83}, "neighbours": {"K1": "1 O at 2.52 Å, 2 Au at 3.22 and 3.60 Å and 1 Hg at 3.42 Å", "K2": "1 O at 2.72 Å, 1 K at 3.35 Å and 2 Au at 3.45 and 3.50 Å", "Au": "1 Hg at 2.83 Å and 6 K at 3.22 to 3.60 Å", "Hg": "2 Au at 2.83 Å (180° apart) and 2 K at 3.42 Å", "O": "6 K (2 at 2.52 and 4 at 2.72 Å) [OK₆ octahedron, angles 76 to 104°]"}, "lowest_mixture_of_other_formulas": [{"formula": "K2AuHg", "space_group": "P2_1/m", "share_of_atoms": 0.4, "formation_energy_eV_per_atom": -0.322, "structure_is_from": "Alexandria"}, {"formula": "K2O", "space_group": "Fm-3m", "share_of_atoms": 0.3, "formation_energy_eV_per_atom": -1.167, "structure_is_from": "the Materials Project"}, {"formula": "K5Au3", "space_group": "P4/ncc", "share_of_atoms": 0.267, "formation_energy_eV_per_atom": -0.272, "structure_is_from": "Alexandria"}, {"formula": "K", "share_of_atoms": 0.033}], "energy_above_that_mixture_meV_per_atom": 36}, "structure": {"cell": {"a": 9.043, "b": 9.849, "c": 8.36, "beta": 114.13}, "sites": [["K", "4i", 0.2048, 0, 0.4467], ["K", "8j", 0.0623, 0.33, 0.7759], ["Au", "4i", 0.2203, 0, 0.8385], ["Hg", "2a", 0, 0, 0], ["O", "2d", 0, 0.5, 0.5]], "relaxed_in": "r²SCAN", "before_relaxation": {"source": "a calculated one from the Alexandria database", "space_group": "C2/m", "cell": {"a": 9.234, "b": 10.054, "c": 8.48, "beta": 114.2}, "sites": [["K", "4i", 0.2076, 0, 0.4486], ["K", "8j", 0.063, 0.3285, 0.7741], ["Au", "4i", 0.2236, 0, 0.8403], ["Hg", "2a", 0, 0, 0], ["O", "2d", 0, 0.5, 0.5]]}}, "notes_on_the_results": {"notes": ["No lower state came from starting with parallel spins."]}, "run_times": {"relaxation_and_ground_state": ["The learned potential PET-MAD, first guess at the structure, which DFT may not use (10 atoms): 11 s on 4 vCPUs (AMD EPYC).", "r²SCAN single point, 2 runs (10 atoms): 23 s (32 k-points, spin-polarised) and 35 s (96 k-points, light settings) on 4 vCPUs (Intel Xeon).", "r²SCAN single point, 3 runs (10 atoms): from 7 s (96 k-points, spin-polarised, light settings) to 18 s (288 k-points) on 16 vCPUs, summing to 40 s.", "r²SCAN relaxation (10 atoms, 128 k-points, 5 steps): 31 s on 16 vCPUs (Intel Xeon).", "r²SCAN single point with band energies (10 atoms, 144 k-points, bands at 216 k-points): 27 s on 16 vCPUs (Intel Xeon).", "r²SCAN single point with density of states (10 atoms, 63 k-points, 504-point k-mesh for the density of states): 10 s on 16 vCPUs (AMD EPYC).", "r²SCAN+SOC single point with density of states (10 atoms, 63 k-points, 504-point k-mesh for the density of states): 91 s on 16 vCPUs (Intel Xeon).", "Together these used 58 vCPU-minutes."]}}